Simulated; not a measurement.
{"formula": "Mn2Co3Zn3", "space_group": "Pmmm", "property": "magnetic ground state among collinear orders", "method": {"name": "r²SCAN", "program": "dft", "known_error": "On metals of V to Ni other than oxides and halides in our tests, it told rightly whether a magnet has a net moment or is an antiferromagnet in 82 of 96, made strong magnets' net moments 14% too large on average, and gave moments to 13 of 22 that have no magnetic order. Its competing phases and elements may have used any of our builds. Put on one zero, their energies agreed within 0.13 meV per atom in nine of ten, but about one magnetic run in fifty ended in another state."}, "notes": ["The moments are spins alone, and a site's is that within a sphere whose radius is about 0.4 of its atom's shortest bond.", "A label such as Co1 counts that element's sites, in the structure's order.", "Moments that are too large can reverse the polarisation's sign, as they do in iron.", "r²SCAN puts the magnetic metals Cr, Fe and Co too low in energy beside many of their compounds, so one that has been made can seem unstable, most of all where that element is among its competing phases.", "In our tests r²SCAN made most magnetic metals' net moments too large, a few by over half. A weak moment can be several times too large, and even a large one may not be real."], "caution": "Some of these results are doubtful; see the notes after them.", "values": {"magnetic_order": "ferromagnetic", "kind_of_order_is_decided_in_this_method": true, "net_moment_μB_per_formula_unit": 11.59, "magnetisation_T": 1.36, "site_moments_μB": {"Mn": 3.48, "Co1": 1.8, "Co2": 1.57, "Co3": 1.82, "Zn1": -0.06, "Zn2": -0.08}, "spin_polarisation_at_fermi_level_percent": -9, "list_of_orders": [{"order": "parallel spins", "energy_meV_per_magnetic_atom": 0}, {"order": "spins opposed in none of the Co1–Mn pairs at 2.54 Å, half of the Co1–Co3 pairs at 2.56 Å and none of the Co2–Mn pairs at 2.59 Å", "energy_meV_per_magnetic_atom": 99}, {"order": "spins opposed in none of the Co1–Mn pairs at 2.54 Å, none of the Co1–Co3 pairs at 2.56 Å and all of the Co2–Mn pairs at 2.59 Å", "energy_meV_per_magnetic_atom": 123}, {"order": "spins opposed in all of the Co1–Mn pairs at 2.54 Å, half of the Co1–Co3 pairs at 2.56 Å and none of the Co2–Mn pairs at 2.59 Å", "energy_meV_per_magnetic_atom": 131}]}, "structure": {"cell": {"a": 3.464, "b": 3.779, "c": 7.59}, "sites": [["Mn", "2q", 0, 0, 0.2455], ["Co", "1b", 0.5, 0, 0], ["Co", "1d", 0.5, 0, 0.5], ["Co", "1e", 0, 0.5, 0], ["Zn", "1g", 0, 0.5, 0.5], ["Zn", "2t", 0.5, 0.5, 0.2446]], "relaxed_in": "r²SCAN", "starting_structure": "a calculated one from the Alexandria database"}, "ground_state": {"method": "r²SCAN", "program": "dft", "energy_above_hull_meV_per_atom": 35}, "notes_on_the_results": {"notes": ["By their coarse meshes of k-points, the list's energies can be several meV off.", "The polarisation is averaged over about 0.1 eV, and is negative since it favours the minority spin.", "This is the lowest state found from 24 collinear starts. The list's distances and energies, per Mn or Co atom, are from rougher runs with fewer k-points, on the structure relaxed from parallel spins. With the two compared states relaxed and with the full k-points, the best other state lies 93 meV per Mn or Co atom higher. The list leaves out further states, from +173 up."]}}